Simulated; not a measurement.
{"material": "amorphous Al₃₇Zr₃₂Ge₃₁ oxide", "family": "optical oxide films and glasses", "design": {"base": "Al", "second": "Ge", "second_percent": 31, "third": "Zr", "third_percent": 32, "fourth": null, "fourth_percent": 0}, "nominal_atomic_percent": {"Al": 13.14, "Ge": 11.01, "O": 64.48, "Zr": 11.37}, "method": "One cell of this glass, which learned potentials quenched from the melt and DFT then relaxed. One cell's values scatter about the glass's. Springs kept the hot anions from pairing. So fast a quench leaves more disorder than a real glass has, and the composition may really crystallise or unmix. VASP then calculated the cells in r²SCAN+rVV10 at one k-point, without spin. A cell counts as relaxed if no force is over 0.15 eV/Å. A learned potential proposes how the ions follow a strain or a field, and directions in which it slides are pinned. That can leave one cell's modulus a fifth too high. The moduli are Voigt's averages, an upper bound. Neighbours are counted within 1.32 times the cation's usual distance to its three nearest anions, and their means are over the cations. The mean bond length averages each kind of bond's median. The formation energy is from the elements' crystals and molecules, whose runs had their own cutoff and k-meshes, with no correction. The electrons' responses are plain r²SCAN's. The spectrum is of independent electrons on a finer mesh, with the empty bands raised by HSE06's shift. Tauc's line is fitted where α is 30,000 to 200,000 per cm, and no gap is given where it ends well below the cells' lowest transitions. The index is at 633 nm, from ε∞ in a finite field, with that spectrum's dispersion.", "check_against_measurements": {"summary": "Against measurements on dense films and bulk glasses of oxides and oxynitrides, this method's mean error, and its root-mean-square error in a change, were: density 1% low and 5% (45 cases); Young's modulus 18% low and 21% (29 cases); index 1% high and 3% (34 cases); dielectric constant κ 3% low and 37% (76 cases); Tauc gap 13% low and 23% (31 cases, and 1 with no value). Over amorphous materials of all sorts, they were 1% high and 2% for 50 bond lengths, and 1% high and 13% for 53 coordination numbers. No formation energy or thermal conductivity was compared.", "properties": {"density": {"bar": "met", "least_change_taken_as_resolved": "12%"}, "Young's modulus": {"bar": "missed, with an error in a change of 21% (23% among films), against a bar of 11% and 64% for predicting no change", "least_change_taken_as_resolved": "26%"}, "refractive index": {"bar": "missed, with an error in a change of 4.1% among films, against a bar of 3.5% and 19% for predicting no change", "least_change_taken_as_resolved": "7%"}, "dielectric constant κ": {"bar": "missed, with an error in a change of 37% (45% among films), against a bar of 15% and 90% for predicting no change", "least_change_taken_as_resolved": "57%"}, "Tauc gap": {"bar": "missed, with an error in a change of 23%, against a bar of 9% and 39% for predicting no change", "least_change_taken_as_resolved": "26%"}, "mean bond length": {"bar": "missed, with an error in a change of 2.7% among films, against a bar of 2% and 22% for predicting no change", "least_change_taken_as_resolved": "4%"}, "mean coordination number": {"bar": "missed, with an error in a change of 13% (15% among films), against a bar of 10% and 69% for predicting no change", "least_change_taken_as_resolved": "17%"}}}, "known_limit": "In the comparison with measurements, five of nine films with much La or Zr had a calculated κ of 1.6 to 1.8 times the measured one, though two of LaLuO₃ had a third too little. So a rise in κ that comes from adding either may not be real.", "atoms_in_the_cell": {"Al": 12, "Ge": 11, "O": 62, "Zr": 11}, "density_g_per_cm3": 4.427, "youngs_modulus_gpa": 101.308, "mean_coordination": 5.176, "mean_bond_length_angstrom": 1.939, "formation_energy_ev_per_atom": -2.847, "static_dielectric_constant": 13.521, "refractive_index": 1.889, "tauc_gap_ev": 5.269, "bulk_modulus_gpa": 83.032, "shear_modulus_gpa": 39.065, "electronic_dielectric_constant": 3.477, "hse06_gap_between_levels_at_gamma_ev": 5.044, "failures": [], "structure_from_the_learned_potential": {"cubic_cell_side_angstrom": 10.713, "positions_angstrom": {"Al": [[8.395, 3.758, 2.014], [10.197, 10.582, 1.475], [3.004, 6.446, 7.381], [0.029, 3.313, 3.081], [1.034, 7.854, 2.231], [6.682, 9.9, 8.298], [10.095, 2.186, 6.067], [7.021, 10.667, 1.971], [9.24, 5.914, 4.104], [8.756, 8.594, 2.777], [2.651, 3.446, 6.561], [7.264, 8.341, 10.55]], "Ge": [[6.573, 6.605, 2.291], [1.956, 8.115, 10.028], [9.791, 7.702, 8.957], [3.106, 4.343, 3.577], [8.381, 1.348, 3.936], [5.885, 6.687, 7.937], [5.754, 10.452, 5.207], [0.645, 7.228, 5.264], [2.326, 10.56, 2.946], [7.844, 4.606, 6.574], [1.374, 10.383, 6.018]], "O": [[2.549, 2.562, 0.773], [6.499, 6.759, 0.506], [1.657, 3.496, 3.39], [0.926, 3.039, 6.562], [9.796, 0.598, 10.669], [2.386, 4.802, 7.718], [4.52, 9.296, 4.892], [5.198, 5.451, 8.941], [6.29, 8.146, 8.816], [7.262, 10.055, 9.998], [4.631, 6.866, 6.7], [2.278, 6.942, 5.802], [7.461, 9.017, 1.613], [5.492, 5.773, 4.423], [1.905, 0.458, 4.559], [6.447, 1.264, 1.001], [2.854, 9.596, 10.335], [10.278, 8.888, 1.913], [1.586, 7.216, 0.74], [4.493, 3.387, 2.926], [8.858, 9.163, 4.404], [10.047, 2.743, 1.596], [2.245, 8.81, 3.102], [7.501, 6.005, 7.557], [4.375, 1.658, 9.942], [8.918, 8.654, 7.767], [0.377, 8.893, 5.807], [7.906, 4.966, 4.871], [5.423, 1.393, 5.632], [4.639, 3.967, 0.315], [10.344, 6.103, 8.452], [9.637, 4.682, 2.944], [8.422, 1.137, 5.665], [2.861, 7.253, 8.859], [1.24, 4.062, 9.965], [0.48, 8.705, 9.268], [6.78, 4.838, 2.225], [3.008, 6.04, 3.278], [9.836, 2.757, 9.321], [3.639, 3.987, 5.239], [7.534, 2.743, 3.29], [0.224, 6.981, 3.554], [8.786, 7.511, 10.321], [6.866, 9.666, 6.405], [6.724, 0.154, 3.724], [8.793, 0.39, 2.469], [5.383, 7.723, 2.827], [1.071, 0.483, 1.839], [10.038, 2.226, 4.271], [3.846, 0.454, 2.407], [6.387, 3.619, 6.375], [7.543, 0.897, 8.11], [9.219, 3.589, 6.926], [10.059, 6.169, 5.695], [6.653, 3.1, 9.071], [5.109, 0.008, 8.07], [8.19, 6.951, 3.043], [3.739, 2.599, 7.672], [1.829, 1.63, 9.181], [10.625, 0.52, 6.558], [7.925, 3.522, 0.361], [2.551, 10.157, 7.197]], "Zr": [[3.239, 0.205, 8.929], [4.453, 1.994, 1.287], [6.349, 4.681, 10.473], [5.733, 1.971, 7.629], [3.169, 3.415, 9.617], [0.156, 4.241, 8.266], [8.983, 9.835, 6.191], [0.576, 2.165, 0.04], [8.045, 1.619, 9.943], [4.207, 7.325, 4.418], [5.975, 3.924, 4.331]]}}, "structure_relaxed_by_dft": {"cubic_cell_side_angstrom": 10.536, "positions_angstrom": {"Al": [[8.349, 3.71, 1.989], [10.179, 10.356, 1.24], [2.906, 6.414, 7.159], [0.096, 3.164, 3.032], [1.206, 7.554, 2.263], [6.552, 9.533, 8.547], [9.881, 2.179, 5.879], [7.109, 10.346, 1.506], [8.911, 5.568, 4.373], [8.985, 8.39, 3.0], [2.676, 3.344, 6.272], [6.913, 7.958, 0.262]], "Ge": [[6.418, 6.565, 2.794], [1.67, 7.931, 9.884], [9.243, 7.435, 8.936], [3.121, 4.367, 3.308], [8.306, 1.025, 3.752], [5.664, 6.503, 7.81], [5.589, 10.265, 4.726], [0.487, 7.165, 5.338], [2.354, 10.417, 2.886], [7.479, 4.185, 6.888], [1.164, 10.188, 6.002]], "O": [[2.797, 2.585, 0.593], [5.872, 6.738, 0.995], [1.755, 3.377, 3.076], [0.95, 3.003, 6.249], [9.824, 0.649, 10.274], [2.427, 4.738, 7.379], [4.087, 9.41, 4.82], [4.931, 5.252, 8.817], [5.899, 7.859, 8.873], [6.724, 9.64, 10.342], [4.53, 6.775, 6.486], [2.179, 7.026, 5.661], [7.685, 8.624, 1.763], [5.31, 5.691, 3.957], [1.646, 0.313, 4.465], [6.63, 1.394, 0.753], [2.567, 9.427, 10.179], [10.347, 8.727, 1.828], [1.575, 6.888, 0.72], [4.528, 3.406, 2.71], [8.943, 9.714, 4.257], [9.943, 2.838, 1.458], [2.432, 8.631, 2.964], [7.288, 5.819, 7.578], [4.545, 1.649, 9.544], [8.275, 8.6, 7.965], [0.051, 8.707, 6.086], [7.593, 4.682, 5.086], [5.373, 1.403, 5.305], [4.932, 3.852, 0.238], [10.063, 6.032, 8.338], [9.544, 4.554, 3.127], [8.128, 1.301, 5.587], [2.502, 7.211, 8.573], [1.482, 4.094, 9.65], [0.02, 8.478, 9.463], [7.007, 4.931, 2.157], [2.747, 6.079, 3.111], [9.854, 2.921, 9.162], [3.628, 3.974, 4.969], [7.469, 2.617, 3.207], [0.061, 7.24, 3.637], [8.107, 6.822, 10.144], [6.695, 9.45, 5.868], [6.589, 0.141, 3.285], [8.733, 0.456, 2.059], [5.532, 8.056, 3.239], [1.161, 0.573, 1.732], [9.939, 1.967, 4.102], [3.879, 0.532, 2.384], [5.882, 3.592, 6.333], [7.49, 0.554, 8.145], [9.124, 3.524, 6.797], [10.029, 5.822, 5.733], [7.021, 3.102, 8.402], [5.071, 10.316, 7.877], [8.047, 6.942, 3.628], [3.725, 2.45, 7.374], [1.854, 1.576, 8.933], [10.34, 0.604, 6.612], [7.871, 3.664, 0.256], [2.393, 9.878, 7.116]], "Zr": [[3.193, 0.133, 8.76], [4.663, 1.968, 1.161], [6.441, 5.001, 10.46], [5.696, 1.715, 7.37], [3.426, 3.502, 9.29], [0.283, 4.27, 7.961], [8.585, 9.88, 6.319], [0.833, 2.256, 0.009], [8.199, 1.86, 9.735], [3.969, 7.456, 4.275], [5.917, 3.657, 4.287]]}}, "run_times": ["melt and quench on the learned potential PET-MAD-S 1.6 (with VASP's single points, to correct its pressure), 6 runs (96 to 104 atoms): 4,139 to 5,976 s each on 4 vCPUs (AMD EPYC, Intel Xeon).", "r²SCAN+rVV10 relaxation in VASP, 6 runs (96 to 104 atoms): 510 to 1,881 s each on 16 vCPUs (AMD EPYC, Intel Xeon).", "r²SCAN response to a field in VASP, 4 runs (96 to 101 atoms): 885 to 2,990 s each on 16 vCPUs (AMD EPYC, Intel Xeon).", "r²SCAN+rVV10 force constants in VASP, 4 runs (96 to 101 atoms): 689 to 1,395 s each on 16 vCPUs (AMD EPYC, Intel Xeon).", "r²SCAN+rVV10 elastic constants in VASP, 5 runs (96 to 104 atoms): 1,295 to 2,637 s each on 16 vCPUs (AMD EPYC).", "HSE06 levels in VASP, 4 runs (96 to 101 atoms): 159 to 307 s each on 16 vCPUs (AMD EPYC, Intel Xeon).", "r²SCAN optical spectrum in VASP, 4 runs (96 to 101 atoms): 440 to 1,104 s each on 16 vCPUs (AMD EPYC, Intel Xeon).", "r²SCAN+rVV10 elastic constants in VASP, with no result: 3,648 s on 16 vCPUs (Intel Xeon)."]}